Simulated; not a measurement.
{"formula": "GeSb2Te4", "space_group": "R-3m", "property": "thermal expansion", "method": {"name": "the quasi-harmonic approximation to first order (Grüneisen's relation), by finite displacements in r²SCAN+rVV10", "program": "The DFT code for the forces and stresses, with our own scripts for the phonons and their sums", "known_error": "In our test of r²SCAN+rVV10 on four simple layered crystals, none of them a halide, a metal or a magnet, the mean coefficient was up to 15% from the measured one, and an axis's up to a third."}, "notes": ["The phonons are frozen waves at the 8 distinct wavevectors of a superlattice 17.0 Å across, in supercells of up to 28 atoms, with the crystal pulled and pushed by up to 0.8%. The modes that bend and part the layers lie in a small part of the zone, so our own scripts interpolate the force constants to a dense mesh, leaving out the long-range field of any polar mode.", "The modes and the stiffness are kept as at 0 K, so above 300 K a real crystal's coefficient usually rises further than these do.", "The listed modes are at the volume of 0 K, and their Grüneisen parameters are for pressure from all sides. A single mode's is less sure than a group's, above all at a low frequency.", "Left out are defects, melting and other changes of phase, and any anharmonicity beyond the modes' shift with strain.", "A mean coefficient is over the directions, and at one temperature unless a range is named. The bulk moduli are Reuss's bound. Those at 0 and 300 K are the static lattice's at those temperatures' volumes, so they have only the softening that comes from swelling. The modes are grouped by frequency, and their Grüneisen parameters are weighted by heat capacity. Those, the thermal pressures and any compliances are at the volume of 0 K with zero-point motion, and the mean coefficient is the thermal pressure over three times the modulus there.", "Wavevectors q are in the reciprocal axes of the conventional cell.", "The values leave out spin–orbit coupling.", "The remaining notes are on the crystal's structure and ground state.", "Without spin–orbit coupling, a narrow gap in r²SCAN+rVV10 of a compound of Sb, Te, Hg or Tl can be too wide as well as too narrow.", "With spin–orbit coupling a gap in r²SCAN+rVV10 is usually too narrow, so it needn't be nearer the real one than the gap without."], "caution": "Some of these results are doubtful; see the notes after them.", "values": {"mean_linear_expansion_at_300_K_1e-6_per_K": 21, "expansion_by_axis_at_300_K_1e-6_per_K": {"a": 22, "b": 22, "c": 17.0}, "thermal_pressure_by_axis_at_300_K_MPa_per_K": {"a": 2.7, "b": 2.7, "c": 1.6}, "compliances_at_0_K_per_TPa": {"S11 + S12": 12.0, "S13": -6.03, "S33": 30.8}, "mean_linear_expansion_by_temperature_1e-6_per_K": {"100 K": 18.8, "200 K": 20, "300 K": 21, "400 K": 21, "500 K": 21, "700 K": 21, "1000 K": null, "1300 K": null}, "mean_linear_expansion_from_300_to_1000_K_1e-6_per_K": null, "fully_quasi_harmonic_expansion_at_300_K_1e-6_per_K": null, "mean_gruneisen_parameter_at_300_K": 1.53, "mean_frequency_by_third_of_the_modes_cm-1": {"lowest": 52, "middle": 86, "highest": 125}, "gruneisen_parameter_by_third_of_the_modes": {"lowest": 2.0, "middle": 1.8, "highest": 0.8}, "part_of_mean_expansion_by_third_of_the_modes_1e-6_per_K": {"lowest": 9.2, "middle": 7.9, "highest": 3.4}, "thermal_pressure_at_300_K_MPa_per_K": 2.0, "zero_point_swelling_percent_of_volume": 0.33, "volume_at_300_K_Å3_per_atom": 31.56, "density_at_300_K_g_per_cm3": 6.21, "static_bulk_modulus_GPa": 34, "bulk_modulus_at_0_K_GPa": 33, "bulk_modulus_at_300_K_GPa": 28, "heat_capacity_at_constant_pressure_at_300_K_J_per_K_mol_atoms": 25.2, "specific_heat_at_300_K_J_per_g_K": 0.214, "calculated_wavevectors": [{"at": "Γ", "modes_as_cm-1_and_gruneisen_parameter": [[0, 9923.0], [0, 9923.0], [36, 2.4], [36, 2.4], [54, 2.7], [67, 0.8], [67, 0.8], [86, 0.3], [104, 1.3], [104, 1.3], [108, 1.2], [108, 1.2], [116, 0.8], [116, 0.8], [118, 0.7], [131, -0.3], [169, 0.5], [173, 0.45]]}, {"at": "q = (0, 0, 3/2)", "modes_as_cm-1_and_gruneisen_parameter": [[10, 15.0], [10, 15.0], [23, 8.3], [33, 0.8], [33, 0.8], [45, 0.6], [53, 10.0], [53, 10.0], [67, 1.0], [67, 1.0], [91, 0.9], [99, 1.2], [99, 1.2], [106, 0.6], [106, 0.6], [118, 1.0], [118, 1.0], [118, 0.7], [154, 0.8], [170, 0.46], [173, 0.5]]}, {"at": "q = (0, 1/4, 1/2)", "modes_as_cm-1_and_gruneisen_parameter": [[34, 2.6], [35, 1.3], [42, 2.5], [44, 0.8], [53, 0.3], [62, 1.7], [62, 4.7], [68, 4.0], [70, 1.4], [82, 0.8], [84, 2.7], [87, 1.2], [95, 2.2], [103, 0.7], [103, 1.0], [112, 1.0], [112, 0.8], [129, 0.6], [140, 0.6], [150, 0.5], [157, 0.5]]}, {"at": "q = (1/4, 0, 1)", "modes_as_cm-1_and_gruneisen_parameter": [[33, 1.2], [34, 0.7], [42, 2.0], [46, 1.4], [55, 1.8], [61, 0.8], [62, 5.2], [69, 0.9], [75, 3.8], [78, 2.5], [86, 0.9], [87, 1.3], [90, 1.8], [103, 1.0], [104, 0.8], [112, 0.8], [113, 1.1], [129, 0.6], [142, 0.6], [148, 0.5], [157, 0.5]]}, {"at": "q = (1/2, 0, 1/2)", "modes_as_cm-1_and_gruneisen_parameter": [[25, 12.0], [38, 3.9], [55, 1.6], [58, 1.1], [62, 1.9], [65, 3.4], [71, 0.3], [78, 0.8], [79, 1.3], [82, 2.0], [91, 2.8], [92, 1.3], [96, 2.0], [104, 1.3], [106, 0.9], [106, 1.1], [106, 0.7], [113, 1.2], [114, 0.8], [149, 0.6], [159, 0.5]]}, {"at": "q = (0, 1/2, 1)", "modes_as_cm-1_and_gruneisen_parameter": [[26, 14.0], [41, 3.8], [51, 0.6], [54, 0.1], [65, 1.5], [72, 4.0], [75, 1.5], [75, 0.8], [78, 0.9], [81, 1.1], [82, 1.9], [91, 1.1], [98, 1.9], [104, 0.7], [105, 1.3], [108, 1.1], [109, 1.4], [112, 1.1], [114, 0.8], [148, 0.5], [159, 0.5]]}, {"at": "q = (1/4, 1/4, 0)", "modes_as_cm-1_and_gruneisen_parameter": [[37, 5.2], [51, 1.3], [54, 1.1], [62, 1.1], [67, 1.1], [67, 4.0], [70, 0.8], [75, 2.7], [77, 3.8], [80, 1.3], [84, 0.8], [91, 1.1], [93, 1.8], [103, 0.9], [108, 0.8], [109, 0.9], [110, 1.2], [124, 0.7], [130, 0.8], [136, 0.7], [142, 0.6]]}, {"at": "q = (1/4, 1/4, 3/2)", "modes_as_cm-1_and_gruneisen_parameter": [[36, 5.1], [51, 0.8], [56, 2.0], [63, 0.9], [66, 0.1], [69, 1.3], [69, 3.2], [72, 3.6], [75, 3.6], [80, 1.4], [85, 1.0], [88, 1.0], [97, 1.9], [104, 1.2], [107, 0.7], [108, 0.8], [109, 0.9], [126, 0.8], [126, 0.7], [138, 0.7], [142, 0.7]]}]}, "measured": ["Measured: density 6.467 g/cm³ (stable, layered, calculated from lattice parameters).", "Measured on GeSb2Te4 (alloy, 21-layer polytype, R-3m): linear thermal expansion coefficient 16.7 10⁻⁶/K (295 K, synchrotron powder X-ray diffraction)."], "structure": {"cell": {"a": 4.26, "c": 41.382}, "sites": [["Ge", "3a", 0, 0, 0], ["Sb", "6c", 0, 0, 0.4224], ["Te", "6c", 0, 0, 0.1302], ["Te", "6c", 0, 0, 0.2928]], "relaxed_in": "r²SCAN+rVV10", "starting_structure": "a calculated one from the Alexandria database"}, "ground_state": {"method": "r²SCAN+rVV10", "program": "dft", "energy_above_hull_meV_per_atom": 8, "magnetic_order": "none"}, "notes_on_the_results": {"notes": ["As a check, a set that samples the zone more coarsely (the 4 distinct wavevectors of a superlattice 8.5 Å across, in supercells of up to 14 atoms) gives a mean coefficient of 19.0 × 10⁻⁶/K and a mean Grüneisen parameter of 1.41. Along an axis the two sets' coefficients differ by up to 1.7 × 10⁻⁶/K.", "By 1000 K its length along an axis has changed by over 1.7%, beyond which this first-order theory isn't trusted. At face value, and if the crystal stays solid, its mean coefficients in 10⁻⁶/K are 20.8 at 1000 K, 20.8 at 1300 K and an average of 20.8 from 300 to 1000 K, none of which is counted as a result.", "The full quasi-harmonic approximation, which lets the crystal soften as it swells, gives 29.9 × 10⁻⁶/K, which differs by over 15%, and so isn't counted as a result. In our test on alkali halides it was 30 to 60% above measurement in PBEsol, and 10 to 25% in r²SCAN, while the first-order value was within 10% in both. Here the full approximation takes each frequency as a straight line in the strain. In our test on seven cubic crystals, a fifth to a third of its rise over the first-order value came from that simplification.", "In the coarser set of wavevectors, the Grüneisen parameters of the groups of modes differ by up to 0.40, and their mean frequencies by up to 6%.", "Modes with a negative Grüneisen parameter cancel under 1% of what the rest adds to the mean coefficient. In the coarser set that share is 0%.", "In DFT the crystal has no imaginary mode at the wavevectors that were calculated for these numbers, at the volume that it has at rest. It is stable throughout the zone in the learned potentials PET-OMAD and PET-MAD, on structures that the potentials relaxed and DFT didn't. But in the learned potential PET-OMat, which relaxes the structure in place of DFT, the crystal has an imaginary mode of 28i cm⁻¹ at rest or under a slight strain. None of the distortions that DFT tried, frozen in with nothing relaxed, lowers its energy noticeably. If it has a very soft mode after all, so few wavevectors miss what that adds.", "A separate calculation of its harmonic spectrum, by frozen waves, found no imaginary mode at its own wavevectors."]}, "run_times": {"this_property": ["The learned potential PET-OMAD, relaxation, and quasi-harmonic phonons in supercells (7-atom unit cell): 77 s on 4 vCPUs (AMD EPYC).", "The learned potential PET-MAD, relaxation, and quasi-harmonic phonons in supercells (7-atom unit cell): 98 s on 4 vCPUs (AMD EPYC).", "The learned potential PET-OMat, relaxation, and quasi-harmonic phonons in supercells (7-atom unit cell): 79 s on 4 vCPUs (AMD EPYC).", "The learned potential PET-MAD, search for soft phonons and shears in small supercells, with nothing relaxed (7-atom unit cell, 9 irreducible q-points): 35 s on 4 vCPUs (AMD EPYC).", "The learned potential PET-OMat, search for soft phonons and shears in small supercells, with nothing relaxed (7-atom unit cell, 9 irreducible q-points): 22 s on 4 vCPUs (Intel Xeon).", "r²SCAN+rVV10 single point, 284 runs: from 8 s (21 atoms, 81 k-points) to 3.9 min (28 atoms, 72 k-points) on 16 vCPUs, summing to 3.6 h.", "r²SCAN+rVV10 single point, 19 runs: from 7 s to 16 s (both of those: 7 atoms, 256 k-points) on 4 vCPUs (AMD EPYC), summing to 3.3 min.", "Together these used 58 vCPU-hours."]}}